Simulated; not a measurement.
{"formula": "NaGe3AsP2", "space_group": "Pmc2_1", "property": "refractive index and optical absorption", "method": {"name": "r²SCAN by independent particles, moved to HSE06's gap, without excitons, local fields, phonons or spin–orbit coupling", "program": "dft", "known_error": "In our tests on 54 crystals with direct gaps over 1.2 eV, it missed the refractive index measured below the gap by 3% on average, while Abbe numbers were about a quarter too high, and absorption near the edge was often only half the measured."}, "notes": ["The onsets share the error of HSE06's gap. In our tests on 150 semiconductors to which it gave 1 to 4 eV, HSE06 missed the measured gap by 0.3 eV on average, and was up to about 1 eV too narrow in ionic ones.", "Coordinates of k are in the reciprocal axes of the conventional cell.", "The remaining notes are on the crystal's structure and ground state.", "The gap in r²SCAN is typically 20 to 30% too narrow, by our tests."], "caution": "Some of these results are doubtful; see the notes after them.", "values": {"refractive_index_at_long_wavelengths": 3.09, "electronic_permittivity": 9.58, "refractive_index_at_589_nm": 3.63, "refractive_index_at_589_nm_by_polarisation": {"along a": 3.67, "along b": 3.45, "along c": 3.77}, "birefringence_at_long_wavelengths": 0.202, "birefringence_at_589_nm": 0.32, "abbe_number": null, "onset_of_direct_absorption_at_1_per_μm_eV": 2.01, "onset_above_band_gap_eV": 0.31, "onset_of_direct_absorption_at_10_per_μm_eV": 2.7, "direct_absorption_at_589_nm_per_μm": 1.9, "efficiency_of_an_ideal_solar_cell_0.5_μm_thick_by_direct_absorption_percent": 18.7}, "structure": {"cell": {"a": 3.684, "b": 8.494, "c": 10.441}, "sites": [["Na", "2a", 0, 0.119, 0], ["Ge", "2a", 0, 0.2146, 0.2853], ["Ge", "2a", 0, 0.4953, 0.8529], ["Ge", "2b", 0.5, 0.3141, 0.5897], ["As", "2b", 0.5, 0.423, 0.9979], ["P", "2a", 0, 0.2674, 0.7235], ["P", "2b", 0.5, 0.1365, 0.4208]], "relaxed_in": "r²SCAN", "starting_structure": "a calculated one, made by putting other elements into a structure from the Materials Project or the Crystallography Open Database and relaxing it with the learned potential PET-OMat"}, "ground_state": {"method": "r²SCAN", "program": "dft", "energy_above_hull_meV_per_atom": 3, "magnetic_order": "none"}, "notes_on_the_results": {"notes": ["Every transition is moved up by 0.33 eV, which makes the least direct gap 1.90 eV, as in HSE06. The band gap in HSE06 is 1.70 eV, and without phonons nothing is absorbed between the two.", "The transition across r²SCAN's least direct gap, at a point near k = (0, 0, 0.44), is weak: its Kane energy 2|p|²/m is 0.18 eV, as a mean over polarisations (0.00 along a, 0.16 along b and 0.37 along c). Several states lie at each end, and the Kane energy is summed over those at one end. The first transition at that point whose mean Kane energy is 1 eV or more lies 0.78 eV higher.", "Some polarisation reaches 1 per μm at 1.95 eV, and at 2.38 eV all of them do, a spread of 0.43 eV. By axis, it is first reached at 2.38 eV along a, 2.02 eV along b and 1.95 eV along c.", "Up to 9 eV, the mean ε₂, smoothed by 0.1 eV, has a peak of 18 at 4.5 eV.", "Light of 589 nm lies above the direct gap, so the index there is the real part of a complex one, which we haven't tested and which can change fast with the wavelength. The mean index rises by 0.4628 from 656 to 486 nm, for an Abbe number of 5.7, which doesn't count, since the crystal absorbs at or near those wavelengths.", "Sunlight (AM1.5G) offers 22.4 mA/cm² above the band gap of 1.70 eV, of which a film 500 nm thick on a mirror, with no reflection at its front, absorbs 14.6 by direct transitions. With only the radiative loss of a perfect absorber with that gap, a film's efficiency would be 18.7%."]}, "run_times": {"this_property": ["HSE06 single point with band energies (14 atoms, 48 k-points, bands at 4 k-points): 56 s on 16 vCPUs (Intel Xeon).", "r²SCAN single point with independent-particle optics (14 atoms, 60 k-points, 30-point k-mesh for the optics, 137 bands, k·p interpolation between the k-points): 56 s on 4 vCPUs (Intel Xeon).", "r²SCAN single point with independent-particle optics (14 atoms, 60 k-points, 1 k-point for the optics, 24 empty bands): 31 s on 4 vCPUs (Intel Xeon).", "Together these used 21 vCPU-minutes."]}}